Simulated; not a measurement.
{"formula": "Fe3GaC", "space_group": "R-3m", "property": "magnetic ground state among collinear orders", "method": {"name": "r²SCAN", "program": "dft", "known_error": "On metals of V to Ni other than oxides and halides in our tests, it told rightly whether a magnet has a net moment or is an antiferromagnet in 82 of 96, made strong magnets' net moments 14% too large on average, and gave moments to 13 of 22 that have no magnetic order. Its competing phases and elements may have used any of our builds. Put on one zero, their energies agreed within 0.13 meV per atom in nine of ten, but about one magnetic run in fifty ended in another state."}, "notes": ["The moments are spins alone, and a site's is that within a sphere whose radius is about 0.4 of its atom's shortest bond.", "r²SCAN puts the magnetic metals Cr, Fe and Co too low in energy beside many of their compounds, so one that has been made can seem unstable, most of all where that element is among its competing phases.", "Plain r²SCAN's moments in the antiferromagnetic metals that we tested were about right where the measured ones are large, but 1 to 2 μB too high where those are about 2 μB or less. Plain r²SCAN also gives moments, small or large, to many metals that have no magnetic order."], "caution": "Some of these results are doubtful; see the notes after them.", "values": {"magnetic_order": "antiferromagnetic", "kind_of_order_is_decided_in_this_method": true, "net_moment_μB_per_formula_unit": 0.0, "site_moments_μB": {"Fe": [2.29, -2.29]}, "list_of_orders": [{"order": "the ground state's order (spins opposed in half of the Fe–Fe pairs at 2.69 Å and all of the bridged Fe–Fe pairs at 3.80 Å)", "energy_meV_per_magnetic_atom": -89}, {"order": "spins opposed in 2/3 of the Fe–Fe pairs at 2.69 Å and none of the bridged Fe–Fe pairs at 3.80 Å", "energy_meV_per_magnetic_atom": -2.0}, {"order": "parallel spins", "energy_meV_per_magnetic_atom": 0}]}, "structure": {"cell": {"a": 5.304, "c": 6.943}, "sites": [["Fe", "9d", 0.5, 0, 0.5], ["Ga", "3b", 0, 0, 0.5], ["C", "3a", 0, 0, 0]], "relaxed_in": "r²SCAN", "starting_structure": "a calculated one, made by putting other elements into a structure from the Materials Project or the Crystallography Open Database and relaxing it with the learned potential PET-OMat"}, "ground_state": {"method": "r²SCAN", "program": "dft", "energy_above_hull_meV_per_atom": 134}, "notes_on_the_results": {"notes": ["By their coarse meshes of k-points, the list's energies can be several meV off.", "The crystal's relaxation began in space group Pm-3m with 5 atoms in the primitive cell, and didn't keep that symmetry.", "Spins are parallel out to 2.65 Å, and opposed in all of the Fe–Fe pairs at 2.77 Å and in all at 3.84 Å. The spins form alternating (001) layers, 2.3 Å apart. In the usual cubic axes of the undistorted crystal, they are (111) layers.", "This is the lowest state found from 12 collinear starts. The list's distances and energies, per Fe, are from rougher runs with fewer k-points, on the structure relaxed from parallel spins. With the two compared states relaxed and with the full k-points, this state lies 117 meV per Fe below parallel spins. The list leaves out further states, from +1.3 up."]}}